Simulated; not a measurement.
{"formula": "K2In2B2P4O16(OH)2", "space_group": "P-1", "property": "large polarons", "method": {"name": "r²SCAN, by Fröhlich's model and Feynman's solution of it, from the band masses, the Born charges and the vibrations at Γ", "program": "dft", "known_error": "In our tests on six simple semiconductors and halides, the electrons' coupling lay within 20% of the value that follows from measurements in five (listed by Devreese, arXiv:cond-mat/0004497) and was half of it in CuCl (whose measured phonon we took from memory), and holes, edges of d or f bands and compounds of Pb, Bi or Po weren't tested."}, "notes": ["Spin–orbit coupling is left out. Where an edge is made of the levels of In, other than s levels, it can change that carrier's mass severalfold, and the other values change with the mass.", "Masses are in electron masses, at the polar phonons' energy from each band edge, and α is the Fröhlich coupling. The model leaves out short-range forces, which can trap a carrier whatever its α.", "Here k is in the reciprocal vectors of the cell that is given.", "The remaining notes are on the crystal's structure and ground state.", "The gap in r²SCAN is typically 20 to 30% too narrow, by our tests."], "values": {"electron_frohlich_coupling": 2.87, "electron_polaron_binding_meV": 188, "electron_polaron_mass_m_e": 1.1, "hole_frohlich_coupling": 10.5, "hole_polaron_binding_meV": null, "hole_polaron_mass_m_e": null, "mean_longitudinal_polar_phonon_meV": 63}, "structure": {"cell": {"a": 5.273, "b": 8.216, "c": 8.475, "alpha": 88.57, "beta": 79.77, "gamma": 87.03}, "sites": [["K", "2i", 0.2207, 0.3252, 0.1127], ["In", "2i", 0.2245, 0.8071, 0.2001], ["H", "2i", 0.0686, 0.8648, 0.5227], ["B", "2i", 0.3927, 0.7347, 0.5572], ["P", "2i", 0.282, 0.9332, 0.8118], ["P", "2i", 0.3058, 0.4254, 0.6981], ["O", "2i", 0.0229, 0.9785, 0.7578], ["O", "2i", 0.0583, 0.3699, 0.7996], ["O", "2i", 0.2392, 0.8058, 0.9481], ["O", "2i", 0.2205, 0.8157, 0.4569], ["O", "2i", 0.2449, 0.6045, 0.6496], ["O", "2i", 0.3689, 0.3239, 0.5423], ["O", "2i", 0.4129, 0.0811, 0.8557], ["O", "2i", 0.4694, 0.5853, 0.2108], ["O", "2i", 0.4669, 0.849, 0.6682]], "relaxed_in": "r²SCAN", "starting_structure": "a calculated one from the Materials Project"}, "ground_state": {"method": "r²SCAN", "program": "dft", "energy_above_hull_meV_per_atom": 0, "magnetic_order": "none"}, "notes_on_the_results": {"notes": ["ε∞ is 2.58 and ε₀ is 6.48, and 1/ε∞ − 1/ε₀, as a mean over directions, is 0.233. The longitudinal polar modes that screen most lie between 23 and 150 meV. One mean stands for them only roughly.", "Electrons, at Γ: the conductivity mass is 0.62, and α uses ⟨√m⟩² = 0.61. Summed over the polar modes, α is 2.87, and with a mean phonon of 63 meV the length √(ħ/2mω) is 10.0 Å. The polaron is bound by 188 meV, and its mass is 1.1.", "Holes, at the zone-boundary point k = (0, 0.5, 0): the conductivity mass is 8.8, and α uses ⟨√m⟩² = 8.1. Summed over the polar modes, α is 10.52, and with a mean phonon of 63 meV the length √(ħ/2mω) is 2.7 Å. The polaron is bound by 926 meV, and its mass is 1900. With the band's anisotropy, the coupling adds to the polaron's mass, to first order, as α = 13.19 would in a round band. By direction and band, the masses run from about 3.7 to 54 or more, so one mass stands for them only roughly. The polaron's binding and mass count as no value, since so strongly coupled a carrier may well trap itself and hop, which a large polaron's model doesn't describe. Many carriers would lie further from the edge than the band was followed, so the conductivity mass and the polaron's mass are rough. At Γ the valence bands are within 0.04 eV of this edge, so these carriers' values are rough.", "Each band within 0.12 eV of an edge is calculated out to 0.4 Å⁻¹ from it, and interpolated smoothly between the calculated directions. The conductivity mass is from the carriers' mean squared speed in those bands, by Boltzmann's weights. Their kT is set to two fifths of the phonons' energy, so that a parabolic band's current would be carried at that energy.", "For the coupling and the range of masses, a band is taken as a parabola in each direction, which understates α and the polaron's mass where it flattens further out. Where it doesn't reach the phonons' energy, the parabola is fitted where it comes nearest to that, and is rough. In the coupling, a split-off band counts by its Boltzmann factor at 300 K, or is left out if it's over 0.04 eV away and flat in some direction. A polaron's mass is the conductivity mass times the factor that Feynman's whole solution gives for the ellipsoid that best fits its band."]}, "run_times": {"this_property": ["r²SCAN DFPT Γ-point phonons, permittivity and Born charges with their ground state (30 atoms, 32 k-points, further k-points of its own for the field's response): 51 s on 16 vCPUs (AMD EPYC).", "r²SCAN single point with band energies, 2 runs (30 atoms, 32 k-points, bands at 189 k-points): 24 to 40 s each on 16 vCPUs (AMD EPYC).", "Together these used 31 vCPU-minutes."]}}